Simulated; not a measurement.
{"formula": "Mo2C", "space_group": "Pbcn", "property": "dilute substitutional solute", "of": {"solute": "Zr", "on_the_site_of": "Mo"}, "method": {"name": "r²SCAN supercell, relaxed in a fixed cell and corrected for its strain", "program": "dft", "known_error": "In pure non-magnetic metals, plain r²SCAN missed 22 measured heats of solution by 0.13 eV on average and up to 0.5, 32 changes of volume by 0.6 Å³ and up to 3.8, with transition metals' the worst, and 18 bindings with a vacancy by 0.07 eV and up to 0.2, and all three heats at saturation were 0.3 to 0.7 eV too high; no compound was checked."}, "notes": ["One atom of Zr took the place of one of Mo in a supercell of 48 atoms that repeats every 9.3 Å, and the atoms were relaxed in the fixed cell.", "No site between the atoms was calculated. Each relaxation kept its starting symmetry, so a lower form with less would have been missed. Zero-point motion and the entropy of vibrations are left out."], "values": {"replaces": "Mo", "heat_of_solution_from_its_element_eV": -1.01, "chemical_potential_of_the_replaced_atom_for_that_heat_from_its_element_eV": -0.08, "heat_of_solution_at_saturation_eV": 0.67, "change_of_volume_Å3_per_solute_atom": 5.1}, "structure": {"cell": {"a": 4.721, "b": 6.053, "c": 5.211}, "sites": [["Mo", "8d", 0.2456, 0.1223, 0.0797], ["C", "4c", 0, 0.3778, 0.25]], "relaxed_in": "r²SCAN", "starting_structure": "a calculated one from the Materials Project"}, "ground_state": {"method": "r²SCAN", "program": "dft", "energy_above_hull_meV_per_atom": 0, "magnetic_order": "none"}, "notes_on_the_results": {"notes": ["Its heat of solution on Mo is −1.01 eV, counted from ω-Zr (space group P6/mmm, lower in r²SCAN than its usual form), so dissolving it gives off heat. That is for the growth of the host that favours the solute most, with a chemical potential, counted from the element at 0 K, of −0.08 eV for Mo, in equilibrium with solid MoC from the Materials Project. At saturation the heat on Mo is 0.67 eV, with chemical potentials, counted from the elements at 0 K, of −1.61 eV for Zr and 0.00 eV for Mo, in equilibrium with elemental Mo and solid ZrC from the Materials Project. The higher that is, the less dissolves there. The other elements' sites weren't calculated, and may be cheaper.", "Relaxing moves the nearest atoms: 3 C by 0.09 Å outwards on average. By the cell's stress and the host's bulk modulus, each atom of Zr would swell the crystal by 5.1 Å³, or 41% of a mean atom's volume. For the fixed cell's strain, 0.03 eV has been taken off its energy there. The Zr has next to no moment."]}, "run_times": {"this_property": ["Choice of a supercell: 1 s on 16 vCPUs (Intel Xeon).", "r²SCAN single point (12 atoms, 1,024 k-points): 49 s on 4 vCPUs (Intel Xeon Platinum 8259CL).", "r²SCAN single point, 4 runs: from 7 s (12 atoms, 1,024 k-points) to 3.5 min (48 atoms, 256 k-points) on 16 vCPUs (AMD EPYC), summing to 4.8 min.", "r²SCAN relaxation in a fixed cell, 2 runs (48 atoms, 3×3×3 k-mesh): 38 s (4 steps) and 42 s (5 steps) on 16 vCPUs (AMD EPYC).", "Together these used 1.7 vCPU-hours.", "Its runs, timed or not, include those on the perfect crystal, but not any shared ones behind its elements' energies and its competing phases."]}}